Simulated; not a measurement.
{"formula": "Ba3InS4Cl", "space_group": "I4/mcm", "property": "an insulator's quasiparticle gap, as photoemission measures it", "method": {"name": "G₀W₀, starting from the crystal as relaxed in r²SCAN+rVV10", "program": "dft", "settings": {"start": "r²SCAN"}, "as_run": ["G₀W₀ from r²SCAN, by the DFT code, on the structure that r²SCAN+rVV10 relaxed in the DFT code, with the screening's full dependence on frequency and without spin–orbit coupling or phonons."], "by_quantity": ["band gap, least direct gap: G₀W₀ from r²SCAN"], "in_general": "One step of many-body perturbation theory corrects a starting functional's band edges for screened exchange and correlation. Excitons, phonons and spin–orbit coupling, which usually lower absorption edges, are left out. Started from r²SCAN it averaged 0.1 eV above 24 simple solids' measured gaps, and started from HSE06 0.3, scattering by 0.2. From r²SCAN, shallow filled d levels left gaps too narrow, by 1.4 eV in CuCl and 0.5 in ZnO, probably partly because our basis is incomplete. The DFT code calculates the quasiparticle levels. Our own scripts extrapolate them in plane waves and k-points, interpolate the corrections onto the crystal's denser bands, and for heavy atoms may estimate spin–orbit coupling from its effect in r²SCAN."}, "notes": ["G₀W₀ from r²SCAN, by the DFT code, on the structure that r²SCAN+rVV10 relaxed in the DFT code, with the screening's full dependence on frequency and without spin–orbit coupling or phonons."], "values": {"band_gap_by_G₀W₀_from_r²SCAN_in_eV": 4.52, "least_direct_gap_by_G₀W₀_from_r²SCAN_in_eV": 4.66, "excess_of_the_least_direct_gap_over_the_band_gap_by_G₀W₀_from_r²SCAN_in_eV": 0.14}, "structure": {"cell": {"a": 8.335, "c": 14.435}, "sites": [["Ba", "4a", 0, 0, 0.25], ["Ba", "8h", 0.1533, 0.6533, 0], ["In", "4b", 0, 0.5, 0.25], ["S", "16l", 0.1597, 0.6597, 0.3574], ["Cl", "4c", 0, 0, 0]], "relaxed_in": "r²SCAN+rVV10", "starting_structure": "a measured one from the Crystallography Open Database"}, "notes_on_the_results": {"notes": ["Band gap by G₀W₀: 4.52 eV, indirect, from Γ to the zone-boundary point k = (0, 0, 1). The least direct gap is 4.66 eV, at the zone-boundary point k = (0, 0, 1). Here k is in the reciprocal axes of the conventional cell.", "In r²SCAN without rVV10, G₀W₀'s two edge states lie 3.29 eV apart. With bare exact exchange in place of r²SCAN's exchange and correlation they would lie 10.2 eV apart, so screening takes back 5.7 eV. The quasiparticles' weights Z are 0.78 at the top and 0.82 at the bottom.", "Convergence: 16 k-points, with the screening and the empty bands cut off at 100 eV, give an unconverged 4.39 eV. Extrapolating the mesh, from 9 and 16 points, changes that by −0.01 eV. Extrapolating the basis, by runs with harder PAW files and cutoffs of up to 260 eV on a coarser mesh, and by a remainder that is fitted to higher cutoffs in small cells, changes it by +0.14 eV. The numerical error is about ±0.06 eV, mostly from the basis.", "Spin–orbit coupling changes r²SCAN's gap by under 0.02 eV."], "on_the_method": {"caveats": ["The numerical error is about ±0.06 eV, mostly from the basis."], "uncertainty_of_the_calculation": {"band gap": "0.06 eV"}}}, "run_times": {"this_calculation": ["G₀W₀@r²SCAN quasiparticle energies with their ground state, 3 runs (18 atoms): from 33 s (9 k-points, 1,213 bands, 100 eV screening cutoff) to 55 s (16 k-points, 1,213 bands, 100 eV screening cutoff) on 16 vCPUs (Intel Xeon), summing to 2.1 min.", "G₀W₀@r²SCAN quasiparticle energies with their ground state, 2 runs (18 atoms, 1 k-point): 21 s (1,213 bands, 100 eV screening cutoff) and 37 s (1,307 bands, 105 eV screening cutoff) on 4 vCPUs (AMD EPYC).", "G₀W₀@r²SCAN quasiparticle energies with their ground state (18 atoms, 1 k-point, 4,856 bands, 260 eV screening cutoff): 59 s on 60 vCPUs (AMD EPYC).", "r²SCAN+rVV10 single point with band energies (18 atoms, 16 k-points, bands at 4 k-points): 10 s on 4 vCPUs (AMD EPYC).", "r²SCAN single point, 2 runs (18 atoms): 8 s (16 k-points) and 17 s (75 k-points) on 4 vCPUs (AMD EPYC).", "r²SCAN single point with band energies (18 atoms, 16 k-points, bands at 38 k-points): 10 s on 16 vCPUs (AMD EPYC).", "r²SCAN single point with band energies, 2 runs (18 atoms, 16 k-points): 15 s (bands at 13 k-points) and 15 s (bands at 6 k-points) on 4 vCPUs (AMD EPYC).", "r²SCAN+SOC single point with band energies (18 atoms, 16 k-points, with a search for the band edges over many further k-points): 45 s on 16 vCPUs (AMD EPYC).", "Together these used 1.9 vCPU-hours."]}}